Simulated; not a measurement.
{"formula": "ZnNiCoF6", "space_group": "P-31c", "property": "electric field gradients and quadrupole couplings", "method": {"name": "r²SCAN+U (U = 2.4 eV on Ni and 2.3 eV on Co)", "program": "our DFT code", "known_error": "In our tests on 74 crystals, none a known magnet or with a U, 83 quadrupole couplings lay typically 10% from the measured ones, but small ones can be far off, and in four salts with nearly degenerate d orbitals Fe's Mössbauer splittings were mostly 1.6 to 3 times too large."}, "notes": ["The gradients are for atoms at rest. Vzz is the tensor's principal value of largest size. A coupling is the size of eQVzz/h, for the isotope's tabulated quadrupole moment Q (Stone, IAEA, INDC(NDS)-0833, 2021).", "The gradient at Ni is less sure than the known error says. In our repeats of gradients over 0.3 × 10²¹ V/m² that passed our other checks, our DFT code's and VASP's sizes differed by over a quarter at 17 of 48 sites of Ni and 12 of 44 of Ir, against 4% of all others.", "The gradients are those of the magnetic state, whose order, uneven filling of the orbitals or slight distortion can give a site a gradient or an asymmetry that the structure's symmetry forbids. Where it makes a site's atoms differ, the largest is given. An NQR line leaves out the hyperfine field of that order, which would split it.", "The remaining notes are on the crystal's structure and ground state.", "In our tests on five chlorides and bromides, the gap in r²SCAN with a U was up to 1.5 eV too narrow. We have tested no fluoride, whose gap may be several eV too narrow.", "r²SCAN+U can choose the wrong magnetic order, or give one to a crystal that really has none."], "caution": "The crystal's structure or ground state is in some doubt; see the notes after the results.", "structure": {"cell": {"a": 5.154, "c": 8.751}, "sites": [["Zn", "2c", "1/3", "2/3", 0.25], ["Ni", "2b", 0, 0, 0], ["Co", "2d", "2/3", "1/3", 0.25], ["F", "12i", -0.0026, 0.3284, 0.6273]], "relaxed_in": "r²SCAN+U (U = 2.4 eV on Ni and 2.3 eV on Co)", "starting_structure": "a calculated one from the Alexandria database"}, "values": {"sites": {"Zn": {"Vzz_1e21_V_per_m2": 1.28, "asymmetry": 0.0, "isotope": "67Zn", "quadrupole_coupling_size_MHz": 3.77, "highest_NQR_line_MHz": 1.13}, "Ni": {"Vzz_1e21_V_per_m2": -0.152, "asymmetry": 0.0, "isotope": "61Ni", "quadrupole_coupling_size_MHz": 0.596, "highest_NQR_line_MHz": 0.298}, "Co": {"Vzz_1e21_V_per_m2": 9.77, "asymmetry": 0.0, "Vzz_axis": "along c", "isotope": "59Co", "quadrupole_coupling_size_MHz": 99.2, "highest_NQR_line_MHz": 21.3}, "F": {"Vzz_1e21_V_per_m2": -8.78, "asymmetry": 0.76}}}, "ground_state": {"method": "r²SCAN+U", "program": "our DFT code", "energy_above_hull_meV_per_atom": 36, "magnetic_order": "ferrimagnetic"}, "notes_on_the_results": {"notes": ["By Löwdin's projections, Co's d orbitals hold 7.19 electrons, and dxy + dx²−y² − (dxz + dyz)/2 − dz² is +0.32, with z along the axis of Vzz. These counts move charge from anions to cations, so they compare only between sites with like neighbours, and to about 0.03 electron. A positive imbalance makes Vzz more positive, but uneven p orbitals, which aren't counted, often outweigh it.", "The remaining notes are on the crystal's structure and ground state.", "The electrons with a U may settle in several states, and this is the lowest that a search found in this cell."]}, "run_times": {"this_property": ["Our DFT code, r²SCAN+U single point with electric field gradients (18 atoms, 245 k-points, spin-polarised): 20 s on 16 vCPUs (AMD EPYC).", "Our DFT code, r²SCAN+U single point (18 atoms, 245 k-points, spin-polarised): 25 s on 16 vCPUs (AMD EPYC).", "Together these used 12 vCPU-minutes."]}}